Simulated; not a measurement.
{"formula": "K3NaPa2Se6", "space_group": "C2/m", "property": "altermagnetism and spin splitting", "method": {"name": "r²SCAN+rVV10", "program": "dft", "known_error": "Its classing of a given order agreed with a second analysis for all 137 antiferromagnets in our tests, so it is as sure as the calculated order and structure."}, "notes": ["These values belong to the calculated collinear order, which may well not be the real one, and another order would have others.", "The values leave out spin–orbit coupling.", "The remaining notes are on the crystal's structure and ground state.", "Few compounds of Pa have been made, so a missing competing phase is likelier than usual.", "A partly filled 5f shell has several states in r²SCAN, and a calculation can end in one that is up to 0.1 eV per atom above the lowest, with another gap and another ranking of the magnetic orders.", "The moments on protactinium are the spins alone, without the orbital moment, which opposes the spin and is usually as large or larger. The real moments on protactinium, and their order, may be quite different, or they may vanish.", "r²SCAN puts the filled 5f levels of protactinium too high and the empty ones too low, so the real gap may be much wider than r²SCAN's.", "With spin–orbit coupling a gap in r²SCAN+rVV10 is usually too narrow, so it needn't be nearer the real one than the gap without.", "r²SCAN+rVV10 can choose the wrong magnetic order, or give one to a crystal that really has none."], "caution": "The crystal's structure or ground state is in some doubt; see the notes after the results.", "values": {"is_altermagnet": false, "largest_spin_moment_within_a_sphere_μB": 0.94}, "structure": {"cell": {"a": 19.464, "b": 4.292, "c": 9.013, "beta": 107.08}, "sites": [["K", "2a", 0, 0, 0], ["K", "4i", 0.343, 0, 0.6698], ["Na", "2c", 0, 0, 0.5], ["Pa", "4i", 0.3383, 0, 0.1777], ["Se", "4i", 0.1687, 0, 0.616], ["Se", "4i", 0.1776, 0, 0.0557], ["Se", "4i", 0.4836, 0, 0.2549]], "relaxed_in": "r²SCAN+rVV10", "starting_structure": "a calculated one from the Alexandria database"}, "ground_state": {"method": "r²SCAN+rVV10", "program": "dft", "energy_above_hull_meV_per_atom": 34, "magnetic_order": "antiferromagnetic"}, "notes_on_the_results": {"notes": ["In the calculated order, spins are opposed in all of the Pa–Pa pairs at 4.29 Å and in half at 4.50 Å. The real crystal's pattern can be another.", "It isn't an altermagnet, since a translation takes one spin's atoms to the other's, which makes the two spins' bands the same at every k-point. None of the orders that were searched is one.", "The remaining notes are on the crystal's structure and ground state.", "The ground state's band edges weren't searched for again with spin–orbit coupling, so its gap with that may be too wide."]}}